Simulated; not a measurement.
{"formula": "AgCl", "space_group": "Fm-3m", "property": "electronic permittivity and Born charges", "method": {"name": "HSE06 perturbation theory, with the ions held, on the structure from r²SCAN", "program": "our DFT code", "known_error": "In our tests of HSE06 on 19 crystals without moments, the electronic permittivity was typically 2% from the measured one, and at worst 35% too low."}, "notes": ["The indices and the reflectance, at normal incidence, hold well below the gap and above the vibrations, and the polarisability is by Clausius and Mossotti's relation.", "The structure's stability wasn't tested in HSE06.", "The remaining notes are on the crystal's structure and ground state.", "r²SCAN puts Cu's and Ag's filled d levels too high, so such a compound's gap is typically 1 to 2 eV too narrow, and can close."], "caution": "Some of these results are doubtful; see the notes after them.", "structure": {"cell": {"a": 5.545}, "sites": [["Ag", "4a", 0, 0, 0], ["Cl", "4b", 0.5, 0.5, 0.5]], "relaxed_in": "r²SCAN", "starting_structure": "a calculated one from the Materials Project"}, "values": {"electronic_permittivity": 4.18, "refractive_index": 2.05, "principal_refractive_indices": [2.045, 2.045, 2.045], "birefringence": 0.0, "reflectance_below_the_gap": 0.118, "electronic_polarisability_Å3_per_formula_unit": 5.24, "electronic_permittivity_tensor": [[4.18, 0, 0], [0, 4.18, 0], [0, 0, 4.18]], "born_charges_e": [{"site": "Ag", "mean": 1.44}, {"site": "Cl", "mean": -1.44}]}, "measured": ["The measured electronic permittivity is 4 (quoted by Lorin et al., arXiv:2009.08699, 2020).", "The measured refractive index is 1.978, for light of 10.5 μm, at 23.9 °C (quoted by Ballard et al., University of Michigan Report 2389-11-S, 1959).", "An index that is measured with visible or near-infrared light lies above its long-wavelength limit, and the more so the nearer the light is to the gap.", "Measured: electronic permittivity 3.92 (298 K).", "Measured: electronic permittivity 4 (square of refractive index).", "Measured: electronic permittivity 4.01 (NaCl type).", "Measured: refractive index 2 (rounded).", "Measured: refractive index 1.9803 (at 10000 nm, 297.05 K).", "Measured: refractive index 2.07 (face centered cubic, at 600 nm)."], "ground_state": {"method": "r²SCAN", "program": "our DFT code", "energy_above_hull_meV_per_atom": 0, "magnetic_order": "none"}, "notes_on_the_results": {"notes": ["Where the gap without exact exchange is narrow or closed, as it is here, HSE06's electronic permittivity can be far off.", "The remaining notes are on the crystal's structure and ground state.", "The crystal's relaxation began in space group P2_1/m with 4 atoms in the primitive cell, and ended within 0.03 Å of the higher symmetry of space group Fm-3m.", "Only estimates put some other structures of this formula higher, so one may still be lower. They rest partly on a stored DFT result in VASP's r²SCAN+rVV10, shifted by a fit to the scale of our DFT code's r²SCAN, and partly on structures that a learned potential relaxed, and DFT didn't."]}, "run_times": {"this_property": ["Our DFT code, HSE06 single point (2 atoms, 4×4×4 k-mesh): 6 s on 16 vCPUs (Intel Xeon).", "Our DFT code, HSE06 DFPT permittivity and Born charges with their ground state (2 atoms, 4×4×4 k-mesh, 4×4×4 k-mesh for the field's response in a reduced basis, 8×8×8 k-mesh for the sum of the electric susceptibility, 3×3×3 k-mesh for the exact exchange in that response): 36 s on 16 vCPUs (Intel Xeon).", "Together these used 11 vCPU-minutes."]}}